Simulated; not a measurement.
{"title": "Next cycle's ligand exchange, on α-cristobalite SiO₂(101) with 4.9 single silanols per nm²: first GaMe₃ binds at O–H and loses Me as CH₄; then H₂O replaces the grafted group's Me with OH, releasing CH₄ (twice); and in this step GaMe₃ binds at the grafted group's O–H and loses Me as CH₄", "sort": "next cycle's ligand exchange", "process": "Steps of this sort occur in a precursor's half-cycle of atomic layer deposition. These molecules and this surface are one of many combinations that were calculated for comparison, and need not be a working process.", "equation": "Ga–O–H* + GaMe₃ → Ga–O–GaMe₂* + CH₄", "notation": "A star marks what is bound to the surface. The atoms before a grafted atom count the surface's hydrogens that its ligands have taken, and it may be bonded to more. Me is methyl.", "surface": "α-cristobalite SiO₂(101) with 4.9 single silanols per nm², carrying the product of O–H* + GaMe₃ → O–GaMe₂* + CH₄, and then of O–GaMe₂* + H₂O → O–GaMe(OH)* + CH₄, and then of O–GaMe(OH)* + H₂O → O–Ga(OH)₂* + CH₄. Its Ga atom is bonded to one O and one OH of the face's own", "molecules": ["GaMe₃, trimethylgallium (TMGa)", "H₂O, water", "CH₄, methane"], "series": [{"series": "on α-cristobalite SiO₂(101) with 4.9 single silanols per nm²: first GaMe₃ binds at O–H and loses Me as CH₄; then H₂O replaces the grafted group's Me with OH, releasing CH₄ (twice); and in this step MMe₃ binds at the grafted group's O–H and loses Me as CH₄", "what_changes": "the central atom M", "here": "Ga"}, {"series": "on α-cristobalite SiO₂(101) with 4.9 single silanols per nm², at a grafted M–OH: GaMe₃ binds at O–H and loses Me as CH₄", "what_changes": "the hydroxide or amide that is grafted beneath", "here": "Ga(OH)₂"}], "method": {"slab": "The slab was cut from the bulk crystal, with two sheets of tetrahedra. Its lowest layers are held at the bulk's places, and their cut bonds are capped with H. Its top was annealed with the learned potential PET-MAD-S 1.6, and r²SCAN+rVV10 then chose among several forms. The cell has r²SCAN+rVV10's own lattice constants. For this record DFT relaxed all but the 40 held atoms of the slab's 116 (GaSi₃₂H₁₇O₆₆), in a periodic cell of 12.86 by 12.86 Å at 99° (1.63 nm²) that is 27.5 Å high. Any DFT that went into making the slab beforehand, as for its lattice constants, was done in our DFT code, another plane-wave PAW code.", "dft": "Plane-wave PAW DFT in VASP 6.6.1, with a cutoff of 500 eV, the Γ point alone, Gaussian smearing of 0.01 eV and a dipole correction. Each gas is one molecule in a box, at the same cutoff. The PAW datasets are VASP's C_GW_new, Ga_d, H_GW, O_GW_new and Si, whose projectors are applied in real space on slabs. Structures were converged on r²SCAN+rVV10's own forces, to 0.03 eV/Å unless a doubt says otherwise, by our optimiser, in which a learned potential only chooses the next point. Each energy is then a single point from a fresh start, with its total moment held at a whole number. Where a closed shell on a slab had orbitals that polarise easily, or a narrow gap, a start with opposed moments was tried too, and a triplet if that won, if the gap was narrow or, in r²SCAN+rVV10, if one atom had filled and empty levels close together. A molecule with a small gap was tried at other total moments. Other methods began from r²SCAN+rVV10's moments, and on a slab kept an open shell's total. The lowest state is given, and that search can miss a lower one. The values in HSE06-D3(BJ), rev-vdW-DF2 and RPBE are such single points on r²SCAN+rVV10's structures, and not those methods' own minima or saddles. RPBE has no dispersion term, so can put a state that dispersion binds, as it does a large adsorbed molecule, far too high. Short launches in RPBE start each run, seed its spins, and print the charges of r²SCAN+rVV10's orbitals, which they then hold still. Their energies and forces, of which VASP can warn, aren't used.", "search": "Paths were searched with the potential PET-MAD (PET-MAD-S 1.6, learned from r²SCAN without spin), with D3(BJ) added. From 6 choices of reacting atoms it relaxed 224 poses with the bonds half made, tried to climb from 33 of them to saddles, and drove the bonds from 20 other starts, and found 52 paths, repeats included. The choices were of these sorts: at an OH bonded to one Ga, with that group's own hydrogen; at an OH bonded to one Ga, with the proton of a neighbour, an OH bonded to one Ga. A second learned potential made 177 further searches for saddles and relaxed 200 poses of the adsorbed gas. 8 of the lowest paths were then tried in DFT. The record gives one that runs downhill from the gas if there is one, and otherwise the lowest, preferring those without side reactions. Each saddle has a negative curvature in DFT, and was followed down on both sides. A lower path, or another reaction altogether, may exist. Any barrier between the gas and the path's start wasn't searched for in DFT.", "zero_point_terms": "They are harmonic, from the vibrations of 16 atoms at and around the reacting bonds, with all the others held. Each is for r²SCAN+rVV10's own states, and needn't suit a method whose value is between others. DFT's are from central differences of 0.03 Å, which soften the turning of an X–H, so that a free H₂'s or HF's reads up to about 200i cm⁻¹. "}, "known_errors": ["This sort of step missed our check against measurements. Against 4 measured apparent activation energies, of silanes with silica's OH and of water with Al–CH₃, with zero-point terms added, r²SCAN+rVV10 was off by 0.27 eV on average (31% of their mean size), and too low in 2. On the same structures the error was 0.26 eV (30%) in HSE06-D3(BJ), 0.28 eV (33%) in rev-vdW-DF2, 0.48 eV (56%) in RPBE. Of 5 differences over 0.3 eV between those cases, r²SCAN+rVV10 had the right sign in 3, and was off by 0.45 eV (55%) on average. One reference was measured in supercritical CO₂, and one is our slope through two measured rates. No barrier of a metal precursor, or on a nitride, was checked. As a rough test of energies, one molecule's ligand exchanges in r²SCAN+rVV10 released this share of a whole cycle's measured heat, which includes the film's condensation: 72% for Al₂O₃. These checks, and any counts of repeated searches, are from calculations in our DFT code, another code. On our DFT code's structures for 81 cases, VASP's barriers and energies differed from that code's by a mean 0.016 eV in r²SCAN+rVV10 (1.4% of their mean size), by 0.009 eV or less in HSE06-D3(BJ) and RPBE (under 1%), and by 0.031 eV in rev-vdW-DF2 (3%). In the 38 quickest of 64 cases that were repeated whole, r²SCAN+rVV10's values differed by a median 0.013 eV (1%). But three of those searches ended with another path or site, and had values up to fourfold, or 1.5 eV, apart.", "In 97 random steps of this kind, searched with one potential, a second search with twice the tries found a path more than 0.1 eV lower, or one with no barrier, in 16, where barriers averaged 0.9 eV. Three slower ones hadn't ended, and neither search can find a mechanism that wasn't among its routes.", "In our DFT code, a finer k-mesh moved barriers and reaction energies by under 0.01 eV on average (under 1%), and by 0.17 eV at most.", "Energies are electronic ones, extrapolated to no smearing, with no zero-point, thermal or entropy terms and no spin–orbit coupling. They hold for this slab and coverage, and the slab's size wasn't varied for this case."], "doubts": ["Some of these results are doubtful; see the notes after them."], "reacting_bonds": {"site_and_mechanism": "at an OH bonded to one Ga, with that group's own hydrogen", "bonds_to_form": ["H113–C118", "Ga117–O111"], "bonds_to_break": ["O111–H113", "Ga117–C118"]}, "outcome": "One saddle was found on the path.", "values": [{"quantity": "barrier"}, {"quantity": "saddle's energy from the gas"}, {"quantity": "reverse barrier"}, {"quantity": "adsorption energy", "definition": "The energy of the adsorbed complex less that of the reactants apart. It's negative where the gas binds, before it reacts. Only places near the reacting sites were searched.", "eV": {"r²SCAN+rVV10": -0.99, "HSE06-D3(BJ)": -0.92, "rev-vdW-DF2": -0.81, "RPBE": -0.14}, "agreement": "The slab's 3 methods with dispersion agree on the sign, and span 0.18 eV, or 18% of r²SCAN+rVV10's value. RPBE, without dispersion, has the same sign as r²SCAN+rVV10.", "zero_point_term_to_add_eV": {"r²SCAN+rVV10": 0.05}}, {"quantity": "reaction energy", "definition": "The energy of the products apart less that of the reactants apart. It's negative where the step releases energy. The surface after was relaxed from this path's end, and may not be in its lowest form.", "eV": {"r²SCAN+rVV10": -1.28, "HSE06-D3(BJ)": -1.25, "rev-vdW-DF2": -1.25, "RPBE": -0.85}, "agreement": "The slab's 3 methods with dispersion agree on the sign, and span 0.03 eV, or 2% of r²SCAN+rVV10's value. RPBE, without dispersion, has the same sign as r²SCAN+rVV10.", "zero_point_term_to_add_eV": {"r²SCAN+rVV10": 0.04}}, {"quantity": "reaction energy to the lowest product found", "definition": "The same equation's energy, to the lowest product of a separate search over sites and conformers, which a learned potential proposed and DFT relaxed. No path to that product was calculated. This case's series take this value. Its route or site, before it relaxed: at an OH on Ga, relaxed from the form that InMe₃'s search found, with the protons on and beside the graft free to move. In it O97 is bonded to H115, Si73 and Ga117; O103 is bonded to Si81 and Ga110; O104 is bonded to H112 and Si82; O111 is bonded to H113 and Ga110; H112 is bonded to O104; H113 is bonded to O111; O114 is bonded to H116, Ga110 and Ga117; H115 is bonded to O97; H116 is bonded to O114; Ga117 is bonded to C126, C122, O114 and O97.", "eV": {"r²SCAN+rVV10": -2.38, "HSE06-D3(BJ)": -2.29, "rev-vdW-DF2": -2.23, "RPBE": -1.69}, "agreement": "The slab's 3 methods with dispersion agree on the sign, and span 0.15 eV, or 6% of r²SCAN+rVV10's value. RPBE, without dispersion, has the same sign as r²SCAN+rVV10."}, {"quantity": "reaction energy before anything leaves", "definition": "The energy of the path's end less that of the reactants apart.", "eV": {"r²SCAN+rVV10": -1.44, "HSE06-D3(BJ)": -1.36, "rev-vdW-DF2": -1.35, "RPBE": -0.77}, "agreement": "The slab's 3 methods with dispersion agree on the sign, and span 0.09 eV, or 6% of r²SCAN+rVV10's value. RPBE, without dispersion, has the same sign as r²SCAN+rVV10.", "zero_point_term_to_add_eV": {"r²SCAN+rVV10": 0.05}}, {"quantity": "desorption energy of what leaves", "definition": "The energy of the products apart less that of the path's end. It includes the surface's relaxation afterwards, and no barrier to it was searched for.", "eV": {"r²SCAN+rVV10": 0.16, "HSE06-D3(BJ)": 0.11, "rev-vdW-DF2": 0.1, "RPBE": -0.07}, "agreement": "The slab's 3 methods with dispersion agree on the sign, and span 0.06 eV, or 38% of r²SCAN+rVV10's value. RPBE, without dispersion, has the opposite sign to r²SCAN+rVV10.", "zero_point_term_to_add_eV": {"r²SCAN+rVV10": -0.02}}], "notes": ["In the search for the lowest product the protons around the graft could move. So its bridging O usually keeps an H, with a neighbouring group having lost one instead, and the graft can gain a further bond to the surface. The equation shows neither.", "HSE06-D3(BJ)'s exact exchange is on VASP's coarser grid (PRECFOCK = Fast). "], "states": {"about": "All of these are r²SCAN+rVV10's, unless a key names another method. An atom's number is its place in the cell, and a bonded neighbour is any atom within about 1.3 times the sum of the covalent radii, which at a saddle can be a mere contact. Energies count from the surface before the step, with any arriving gas far away. An imaginary wavenumber is from DFT's curvature along a direction that the optimiser's model gave, so its size is roughly a lower limit. Stiff vibrations are the harmonic ones above 1300 cm⁻¹, of the atoms around the reacting bonds alone. A slab's gap and edges are those of the whole thin slab at its k-points, surface states and underside included, so they aren't the material's own. Where a molecule has no bound empty level, its LUMO is a state of its box. The dipole is the whole cell's, and is positive where its positive end is on top. Bader's charges are from VASP's smooth valence density, in basins that critic2 found, and in tests lay up to 0.23 e from those of our DFT code (about 6% of Si's, and 10% of H's). Bader's charges are left out where their basins were doubtful, and on a slab with covalent bonds between like atoms, where their signs can mislead. Hirshfeld's are on another scale, and are usually several times smaller. ", "in_order": [{"state": "the surface before the step", "is": "a minimum", "lengths_Å": {"O111–H113": 0.96}, "stiff_vibrations_per_cm": [3830], "bonded_neighbours_Å": {"O111": "H113 0.96, Ga110 1.80", "H113": "O111 0.96"}, "bader_charges_e": {"O111": -1.27, "H113": 0.64}, "hirshfeld_charges_e": {"O111": -0.32, "H113": 0.15}, "gap_eV": {"r²SCAN+rVV10": 6.05, "HSE06-D3(BJ)": 7.13}, "band_edges_from_the_vacuum_eV": {"r²SCAN+rVV10": {"highest_filled": -7.76, "lowest_empty": -1.7}, "HSE06-D3(BJ)": {"highest_filled": -8.66, "lowest_empty": -1.53}}, "dipole_e_Å": 0.15}, {"state": "the arriving gas", "is": "a molecule of GaC₃H₉", "lengths_Å": {"Ga117–C118": 1.96}, "bonded_neighbours_Å": {"Ga117": "C118 1.96, C126 1.96, C122 1.96", "C118": "H121 1.09, H119 1.09, H120 1.10, Ga117 1.96"}, "bader_charges_e": {"Ga117": 1.25, "C118": -0.35}, "hirshfeld_charges_e": {"Ga117": 0.48, "C118": -0.25}, "homo_lumo_gap_eV": {"r²SCAN+rVV10": 5.4, "HSE06-D3(BJ)": 6.14}}, {"state": "the adsorbed complex", "is": "a minimum off the path, the lowest that was found with the gas whole, which may lie at another site", "energy_eV": -0.99, "lengths_Å": {"Ga117–C118": 1.96, "Ga117–O114": 2.1, "C122–H107": 1.91}, "bonded_neighbours_Å": {"H107": "O103 0.99", "O114": "H116 0.97, Ga110 1.83, Ga117 2.10", "Ga117": "C118 1.96, C126 1.98, C122 2.03, O114 2.10", "C118": "H119 1.09, H120 1.09, H121 1.09, Ga117 1.96", "C122": "H123 1.10, H125 1.10, H124 1.10, Ga117 2.03"}, "bader_charges_e": {"H107": 0.68, "O114": -1.3, "Ga117": 1.34, "C118": -0.35, "C122": -0.39, "sum over the atoms from the gas": -0.01}, "hirshfeld_charges_e": {"H107": 0.14, "O114": -0.28, "Ga117": 0.38, "C118": -0.25, "C122": -0.25}, "gap_eV": {"r²SCAN+rVV10": 4.52, "HSE06-D3(BJ)": 5.36}, "dipole_e_Å": -0.19, "other_bonds_since_the_reactants": "O114–Ga117 formed"}, {"state": "the path's start", "is": "a minimum", "energy_eV": -0.51, "lengths_Å": {"H113–C118": 2.48, "Ga117–O111": 2.23, "O111–H113": 0.97, "Ga117–C118": 1.99}}, {"state": "the saddle", "is": "a saddle", "energy_eV": 0.05, "lengths_Å": {"H113–C118": 1.45, "Ga117–O111": 2.06, "O111–H113": 1.21, "Ga117–C118": 2.19}, "angles_deg": {"O111–H113–C118": 164, "Ga117–C118–H113": 57, "H113–O111–Ga117": 62, "C118–Ga117–O111": 77}, "imaginary_wavenumber_per_cm": 1185, "bonded_neighbours_Å": {"O111": "H113 1.21, Ga110 1.80, Ga117 2.06", "H113": "O111 1.21, Ga117 1.85", "Ga117": "H113 1.85, C122 1.95, C126 1.95, C118 2.19, O111 2.06", "C118": "H119 1.09, H121 1.10, H120 1.10, Ga117 2.19"}, "bader_charges_e": {"O111": -1.27, "H113": 0.47, "Ga117": 1.37, "C118": -0.46}, "hirshfeld_charges_e": {"O111": -0.31, "H113": 0.06, "Ga117": 0.45, "C118": -0.21}, "gap_eV": {"r²SCAN+rVV10": 4.73, "HSE06-D3(BJ)": 5.51}, "dipole_e_Å": 0.12}, {"state": "the path's end", "is": "a minimum", "energy_eV": -1.44, "lengths_Å": {"H113–C118": 1.09, "Ga117–O111": 1.82, "O111–H113": 2.79, "Ga117–C118": 3.07}, "bonded_neighbours_Å": {"O111": "Ga110 1.78, Ga117 1.82", "H113": "C118 1.09", "Ga117": "O111 1.82, C122 1.94, C126 1.95", "C118": "H121 1.09, H119 1.09, H120 1.09, H113 1.09"}, "bader_charges_e": {"O111": -1.27, "H113": 0.03, "Ga117": 1.4, "C118": -0.08}, "hirshfeld_charges_e": {"O111": -0.38, "H113": 0.03, "Ga117": 0.49, "C118": -0.15}, "gap_eV": {"r²SCAN+rVV10": 5.24, "HSE06-D3(BJ)": 6.01}, "dipole_e_Å": 0.4}, {"state": "the surface after the step", "is": "a minimum", "lengths_Å": {"Ga117–O111": 1.83}, "bonded_neighbours_Å": {"O111": "Ga110 1.79, Ga117 1.83", "Ga117": "O111 1.83, C122 1.94, C126 1.95"}, "bader_charges_e": {"O111": -1.27, "Ga117": 1.39}, "hirshfeld_charges_e": {"O111": -0.37, "Ga117": 0.51}, "gap_eV": {"r²SCAN+rVV10": 5.17, "HSE06-D3(BJ)": 5.96}, "band_edges_from_the_vacuum_eV": {"r²SCAN+rVV10": {"highest_filled": -6.75, "lowest_empty": -1.58}, "HSE06-D3(BJ)": {"highest_filled": -7.35, "lowest_empty": -1.39}}, "dipole_e_Å": 0.17}, {"state": "the leaving gas", "is": "a molecule of CH₄", "lengths_Å": {"H113–C118": 1.09}, "bonded_neighbours_Å": {"H113": "C118 1.09", "C118": "H119 1.09, H120 1.09, H113 1.09, H121 1.09"}, "bader_charges_e": {"H113": 0.0, "C118": 0.0}, "hirshfeld_charges_e": {"H113": 0.04, "C118": -0.16}, "homo_lumo_gap_eV": {"r²SCAN+rVV10": 9.68, "HSE06-D3(BJ)": 10.15}}]}, "structures": {"about": "Positions in Å of the reacting groups and the atoms that hold them, with the vacuum along +z. The slab is periodic in its plane, so two bonded atoms may be printed a cell apart. The minima and saddles are r²SCAN+rVV10's.", "the path's start": "Ga110 2.88 11.48 14.95; O111 2.89 13.29 15.33; H113 3.47 13.73 14.69; Ga117 3.83 14.39 17.02; C118 5.26 15.04 15.80; H119 5.99 14.27 15.55; H120 5.80 15.87 16.26; H121 4.85 15.44 14.86; C122 2.33 15.62 17.39; H123 1.42 15.08 17.66; H124 2.10 16.25 16.52; H125 2.57 16.29 18.22; C126 4.19 12.89 18.24; H127 4.71 13.25 19.14; H128 3.27 12.41 18.58; H129 4.83 12.12 17.78", "the saddle": "Ga110 2.83 11.43 14.92; O111 2.75 13.13 15.51; H113 3.72 13.84 15.35; Ga117 3.57 14.03 17.18; C118 4.81 14.77 15.54; H119 5.71 14.19 15.34; H120 5.11 15.58 16.23; H121 4.51 15.30 14.63; C122 2.29 15.39 17.73; H123 1.48 14.95 18.31; H124 1.86 15.88 16.85; H125 2.77 16.15 18.35; C126 4.54 12.65 18.16; H127 5.20 13.09 18.91; H128 3.84 11.99 18.67; H129 5.14 12.04 17.48", "the path's end": "Ga110 2.81 11.46 14.95; O111 2.60 13.10 15.61; H113 4.97 14.50 15.17; Ga117 3.31 13.88 17.10; C118 5.85 14.87 15.70; H119 6.74 14.41 15.26; H120 5.82 14.62 16.76; H121 5.90 15.95 15.58; C122 2.78 15.74 17.22; H123 1.79 15.81 17.70; H124 2.70 16.16 16.22; H125 3.49 16.33 17.81; C126 4.23 12.62 18.27; H127 5.04 13.10 18.83; H128 3.52 12.21 19.00; H129 4.64 11.78 17.70"}, "notes_on_the_results": {"doubts": ["The path's start lies 0.48 eV above the adsorbed complex. No path up to it was converged, so a higher saddle may lie there. Or a much easier way may start from that complex.", "Another proposed path, which might be lower, came to nothing in DFT. The path has a hump, at which no saddle was found.", "The prepared hydroxide is metastable. "]}, "run_times": ["search for the lowest product with the learned potential PET-MAD and D3(BJ), 4 runs (121 to 129 atoms): 444 to 689 s each on 16 vCPUs (AMD EPYC, Intel Xeon).", "first guesses at the step's saddles with the learned potential PET-MAD and D3(BJ), 4 runs (121 to 129 atoms): 324 to 611 s each on 16 vCPUs (AMD EPYC, Intel Xeon).", "relaxations with a learned potential, and not DFT, 5 runs (116 to 129 atoms): 24 to 51 s each on one shared H100.", "checks of the proposed structures with the learned potential PET-MAD and D3(BJ), 5 runs (121 to 129 atoms): 51 to 401 s each on 8 vCPUs (AMD EPYC, Intel Xeon).", "r²SCAN+rVV10 relaxation in VASP, with the learned potential PET-MAD choosing the steps, 28 runs (112 to 129 atoms): 328 to 4,278 s each on 32 vCPUs (AMD EPYC, Intel Xeon).", "r²SCAN+rVV10 single point in VASP, after a rough start in RPBE, 31 runs (112 to 129 atoms): 240 to 1,035 s each on 32 vCPUs (AMD EPYC, Intel Xeon).", "r²SCAN+rVV10 relaxation of a molecule in VASP, with the learned potential PET-MAD choosing the steps, 4 runs (3 to 13 atoms): 92 to 440 s each on 8 vCPUs (AMD EPYC, Intel Xeon).", "r²SCAN+rVV10 single point of a molecule in VASP, after a rough start in RPBE, 4 runs (3 to 13 atoms): 86 to 241 s each on 8 vCPUs (AMD EPYC, Intel Xeon).", "search for the step's paths with the learned potential PET-MAD and D3(BJ) (129 atoms): 3,223 s on 16 vCPUs (Intel Xeon).", "searches for saddles and their ends with a learned potential, and not DFT, 3 runs (129 atoms): 30 to 244 s each on one shared H100.", "turning groups about their bonds, with no energies: 3 s on 4 vCPUs (Intel Xeon).", "r²SCAN+rVV10 search for saddles and their ends in VASP, with the learned potential PET-MAD choosing the steps (129 atoms): 34,554 s on 32 vCPUs (AMD EPYC).", "relaxations with the learned potential PET-MAD and D3(BJ), 2 runs (124 atoms): 175 to 184 s each on 16 vCPUs (AMD EPYC, Intel Xeon).", "rev-vdW-DF2 single point in VASP, after a rough start in RPBE, 6 runs (116 to 129 atoms): 256 to 386 s each on 16 vCPUs (AMD EPYC, Intel Xeon).", "RPBE single point in VASP, after a rough start in RPBE, 6 runs (116 to 129 atoms): 212 to 330 s each on 16 vCPUs (AMD EPYC, Intel Xeon).", "HSE06-D3(BJ) single point in VASP, after a rough start in RPBE, 6 runs (116 to 129 atoms): 429 to 708 s each on 32 vCPUs (AMD EPYC, Intel Xeon).", "rev-vdW-DF2 single point of a molecule in VASP, after a rough start in RPBE, 2 runs (5 to 13 atoms): 30 to 92 s each on 8 vCPUs (AMD EPYC).", "RPBE single point of a molecule in VASP, after a rough start in RPBE, 2 runs (5 to 13 atoms): 17 to 66 s each on 8 vCPUs (AMD EPYC, Intel Xeon).", "HSE06-D3(BJ) single point of a molecule in VASP, after a rough start in RPBE, 2 runs (5 to 13 atoms): 24 to 95 s each on 8 vCPUs (AMD EPYC, Intel Xeon).", "r²SCAN+rVV10 force constants by finite differences in VASP, 5 runs (116 to 129 atoms): 2,784 to 17,804 s each on 32 vCPUs (AMD EPYC, Intel Xeon).", "r²SCAN+rVV10 force constants by finite differences in VASP, 2 runs (5 to 13 atoms): 524 to 6,270 s each on 8 vCPUs (AMD EPYC, Intel Xeon)."]}